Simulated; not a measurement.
{"formula": "BaOsO5", "space_group": "Imm2", "property": "refractive index and optical absorption", "method": {"name": "r²SCAN by independent particles, moved to HSE06's gap, without excitons, local fields, phonons or spin–orbit coupling", "program": "dft", "known_error": "In our tests on 54 crystals with direct gaps over 1.2 eV, it missed the refractive index measured below the gap by 3% on average, while Abbe numbers were about a quarter too high, and absorption near the edge was often only half the measured."}, "notes": ["If p, d or f levels of Os form a band edge, spin–orbit coupling mixes them, which can brighten a weak or forbidden transition, though not one that parity forbids, and can shrink the spread between polarisations.", "The onsets share the error of HSE06's gap. In our tests on 13 compounds of Ru, Rh or Os without moments, to which it gave under 2.3 eV, HSE06's gap was always wider than the measured one, by 0.35 eV on average.", "The remaining notes are on the crystal's structure and ground state.", "The gap in r²SCAN is typically 20 to 30% too narrow, by our tests."], "structure": {"cell": {"a": 6.467, "b": 8.643, "c": 4.605}, "sites": [["Ba", "2a", 0, 0, 0], ["Os", "2b", 0, 0.5, 0.0698], ["O", "2b", 0, 0.5, 0.4451], ["O", "4c", 0.2254, 0, 0.4954], ["O", "4d", 0, 0.3034, 0.9586]], "relaxed_in": "r²SCAN", "starting_structure": "a calculated one from the Alexandria database"}, "values": {"refractive_index_at_long_wavelengths": 2.08, "electronic_permittivity": 4.34, "refractive_index_at_589_nm": 2.21, "refractive_index_at_589_nm_by_polarisation": {"along a": 2.34, "along b": 2.29, "along c": 1.97}, "birefringence_at_long_wavelengths": 0.28, "birefringence_at_589_nm": 0.372, "abbe_number": null, "onset_of_direct_absorption_at_1_per_μm_eV": 2.81, "onset_above_band_gap_eV": 0.12, "onset_of_direct_absorption_at_10_per_μm_eV": 3.87, "direct_absorption_at_589_nm_per_μm": 0, "efficiency_of_an_ideal_solar_cell_0.5_μm_thick_by_direct_absorption_percent": 5.2}, "ground_state": {"method": "r²SCAN", "program": "dft", "energy_above_hull_meV_per_atom": 50, "magnetic_order": "none"}, "notes_on_the_results": {"notes": ["Every transition is moved up by 1.03 eV, which makes the least direct gap 2.68 eV, as in HSE06. That is also its band gap.", "The transition across r²SCAN's least direct gap, at Γ, is forbidden or nearly so: its Kane energy 2|p|²/m is under 0.01 eV. No transition at that point up to 3.0 eV higher has a mean Kane energy of 1 eV.", "Some polarisation reaches 1 per μm at 2.75 eV, and at 2.99 eV all of them do, a spread of 0.24 eV. By axis, it is first reached at 2.75 eV along a, 2.99 eV along b and 2.98 eV along c.", "Up to 10 eV, the mean ε₂, smoothed by 0.1 eV, has 5 peaks, of which the lowest in energy and the most prominent are 0.35 at 3.0 eV, 8.2 at 4.1 eV, 5.0 at 5.2 eV and 2.1 at 7.6 eV.", "The mean index rises by 0.1155 from 656 to 486 nm, for an Abbe number of 10.4, which doesn't count, since the crystal absorbs at or near those wavelengths.", "Sunlight (AM1.5G) offers 4.2 mA/cm² above the band gap of 2.68 eV, of which a film 500 nm thick on a mirror, with no reflection at its front, absorbs 2.4. With only the radiative loss of a perfect absorber with that gap, a film's efficiency would be 5.2%.", "The remaining notes are on the crystal's structure and ground state.", "The crystal lies 50 meV per atom above another structure of this formula, one from our own calculations in space group R32."]}, "run_times": {"this_property": ["HSE06 single point with band energies (7 atoms, 75 k-points, bands at 5 k-points): 12 s on 16 vCPUs (Intel Xeon).", "r²SCAN single point with independent-particle optics (7 atoms, 144 k-points, 72-point k-mesh for the optics, 64 bands, k·p interpolation between the k-points): 23 s on 4 vCPUs (AMD EPYC).", "r²SCAN single point with independent-particle optics (7 atoms, 144 k-points, 1 k-point for the optics, 22 empty bands): 7 s on 4 vCPUs (AMD EPYC).", "Together these used 5.2 vCPU-minutes."]}}